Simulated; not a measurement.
{"formula": "VCr2Ir3", "space_group": "Cmmm", "property": "optical response and colour of a metal", "method": {"name": "r²SCAN", "program": "dft", "known_error": "In our tests on 21 metals, its reflectance near 633 nm missed the measured one by 4 percentage points in the median, but by 19 to 28 in copper, TiN and AuAl₂, and in an earlier test by 38 in VN."}, "notes": ["The spectrum is that of independent particles, without local fields or spin–orbit coupling. The free electrons' damping isn't calculated, but taken as 0.1 eV. The transitions between bands are smeared by 0.1 eV, and their lifetimes, which would smooth peaks and dips, are left out.", "A reflectance is a flat surface's at normal incidence, and the colour is that of its mirror reflection in daylight. They and ε are means over polarisations. The film is free-standing and has that mean ε, and the sunlight is AM1.5G. The sphere is far smaller than the wavelength, and a value for a range is a mean over photon energy.", "These are the figures of the magnetic order that is given, and can change much with that order. The plasma energy and colour can be far off if the moments are false.", "The lowest plasmon is taken as the first energy at which ε₁ rises through zero with an ε₂ under 2, or under 5 if that zero is sharp.", "The remaining notes are on the crystal's structure and ground state.", "r²SCAN puts the magnetic metals Cr, Fe and Co too low in energy beside many of their compounds, so one that has been made can seem unstable, most of all where that element is among its competing phases.", "r²SCAN can give a metal moments that are too large, or that the real one lacks, and can choose the wrong order.", "r²SCAN's large moments on Cr made several metals' volumes over 5% too large in our tests."], "values": {"unscreened_plasma_energy_of_free_electrons_eV": 4.86, "least_unscreened_plasma_energy_over_polarisations_eV": 3.94, "polarisation_of_plasmon_and_onset": "along a", "lowest_plasmon_eV": null, "interband_onset_eV": null, "reflectance_percent": {"450 nm": 64, "550 nm": 64, "633 nm": 64, "650 nm": 63}, "permittivity_at_633_nm": {"ε1": 5.9, "ε2": 43}, "interband_ε2": {"0.5 eV": 50, "0.75 eV": 51, "1 eV": 46, "1.25 eV": 41, "1.5 eV": 41, "2 eV": 43, "3 eV": 27, "5 eV": 9.8}, "colour_CIELAB": {"L*": 84, "a*": 0, "b*": 0, "C*": 0}, "sunlight_absorbed_by_an_opaque_piece_percent": 36, "daylight_through_a_10_nm_film_percent": 9, "width_of_hyperbolic_range_eV": 0.0, "absorption_of_a_small_sphere_in_water_um2_per_um3": {"400 to 700 nm": 7.6, "700 to 1350 nm": 3.1}, "mean_interband_ε2_from_800_to_2500_nm": 45}, "structure": {"cell": {"a": 3.857, "b": 11.683, "c": 3.619}, "sites": [["V", "2a", 0, 0, 0], ["Cr", "4i", 0, 0.3316, 0], ["Ir", "2c", 0.5, 0, 0.5], ["Ir", "4j", 0, 0.1656, 0.5]], "relaxed_in": "r²SCAN", "starting_structure": "a calculated one from the Alexandria database"}, "ground_state": {"method": "r²SCAN", "program": "dft", "energy_above_hull_meV_per_atom": 1, "magnetic_order": "antiferromagnetic"}, "notes_on_the_results": {"notes": ["The free electrons' plasma energy is 4.86 eV (5.4 along a, 3.9 along b and 5.1 along c). The plasmon is given for light polarised along a, where the crystal conducts best. That polarisation's ε₁ first rises through zero at 0.80 eV, but with an ε₂ of 54 that is too damped to count as a plasmon. That polarisation has no plasmon up to 24 eV.", "For light polarised along a, the ε₂ of the transitions between bands is already over 1 at 0.3 eV, the lowest energy that is looked at, so no onset is given.", "At 633 nm, depending on the polarisation, it reflects 62% along a, 66% along b and 62% along c, a contrast of 3 points by the unrounded values.", "The absorption of a small sphere of it in water has no strong, clear peak between 0.5 and 5 eV, but rises to 48 μm² per μm³ by 5 eV. The sphere's plasmon needs ε₁ near −3.5 and a small ε₂.", "From 0.59 eV to 1.10 eV, ε₁ is negative for one polarisation and positive for another, and that is the widest of several such stretches. But to count as hyperbolic it has to be larger in size than ε₂ in both, and no such range is 0.05 eV wide. Within that stretch it comes nearest at 0.72 eV, where ε is −8.8 + 53i along a, 17 + 63i along b and −15 + 53i along c."]}, "run_times": {"this_property": ["r²SCAN single point with independent-particle optics (6 atoms, 1,080 k-points, 540-point k-mesh for the optics, 104 bands, k·p interpolation between the k-points, spin-polarised): 4.2 min on 4 vCPUs (AMD EPYC)."]}}